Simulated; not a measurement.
{"material": "amorphous SiO₂/largely crystalline HfO₂ with an oxide layer of 50% Mo and 50% Pr", "family": "dipole layers between amorphous silica and largely crystalline hafnia", "design": {"dopant": "Pr", "codopant": "Mo", "share": 50}, "added_cations_1e14_per_cm2": {"Mo": 3.63, "Pr": 3.63}, "method": "Learned potentials made this structure. NEP89 quenched the two films, and PET-MAD relaxed them, and then, with every mass set to 25 u, melted the middle of the stack at 5000 K, held it at 3200 K for 4.5 ps, cooled it to 1400 K in 9 ps and then to 100 K, and relaxed it. r²SCAN in our DFT code at 500 eV (PAW, Γ point, dipole correction) then relaxed it for up to 12 steps, towards 0.12 eV/Å. Atoms tagged 0 stayed where the potentials put them, and those tagged 2 moved as one body. The undoped stacks' and crystalline oxides' values were calculated beforehand in our DFT code, with the same PAW files. A threshold shift is the vacuum step of a blank, which is the same stack with a layer of HfO₂, less this stack's. The learned potential is poor for open 4f shells, so it melted La in place of Pr, and only the DFT relaxation tells the two apart. There Pr is trivalent, with its 4f electrons held in the core, so their levels are left out of the gap.", "check_against_measurements": "This method missed its check: for six elements, differences between mean shifts were 0.32 V off, where 0.25 was allowed and predicting no change gives 0.44. That supports a large change's direction, and not its size. The other quantities are unchecked. No measured shift was compared for Mo. No measured shift was compared for Pr.", "limits": "There is no silicon channel, gate metal or fixed charge, and the layer was put at the interface by hand. The potentials have no explicit long-range electrostatics. PET-MAD's energies favour large dipoles more than r²SCAN's do, so it probably exaggerates differences between layers. The slab's free faces can set its gap. The melt's height is fixed by an assumed volume for each oxide, which the added thickness mostly repeats.", "note": "This is one small glass. Its step scatters from glass to glass by 0.6 to 1.2 V, depending on the layer, so only the mean of many is a prediction. A state's shares are as our DFT code divides it among the atoms, and another division would give other shares.", "caution": "Some of these results are doubtful; see the notes after them.", "zero_of_the_shifts": "The blank only adds HfO₂ to HfO₂, which should shift nothing, yet its vacuum step lies 0.26 ± 0.05 V from that of the stack with no layer, for an unknown cause. So the zero of these shifts is unsure by about that much, and those from the blank were mostly more negative than the measured ones.", "threshold_shift_of_all_cells_V": {"mean": -0.447, "standard_error": 0.077, "cells": 127, "mean_from_the_stack_with_no_layer": -0.185}, "r2SCAN": {"vacuum_step_hafnia_less_silica_eV": -0.467, "slab_gap_eV": 2.24, "highest_filled_state_shares": {"O": 0.96, "Si": 0.0, "Hf": 0.04, "Mo": 0.0, "Pr": 0.0}, "lowest_empty_state_shares": {"O": 0.41, "Si": 0.02, "Hf": 0.0, "Mo": 0.56, "Pr": 0.01}, "threshold_shift_V": -0.929, "largest_force_left_eV_per_angstrom": 0.245, "dopants": {"Mo": {"effective_coordination_number": 4.21, "oxygen_bond_angstrom": 1.804, "share_of_its_oxygens_on_Si": 0.28, "share_of_its_oxygens_on_Hf": 0.22}, "Pr": {"effective_coordination_number": 6.34, "oxygen_bond_angstrom": 2.456, "share_of_its_oxygens_on_Si": 0.12, "share_of_its_oxygens_on_Hf": 0.62}}, "Si_O_Si_bridges": 44, "oxygens_on_one_Si": 8, "O_O_bonds": 0}, "structure_from_the_learned_potentials": {"cell_angstrom": [10.5, 10.5, 30.0], "elements": "O O Si O Si O O O O O Si Si O O O O O O O Si O O Si O O O O O Si O O O O Si O Si O Si O O Si O O O Si O O O Si O Si Si Si Si Si O O O O O O O O O Si Si Si Si O Si O Si O O O Hf O O O O O O O Hf Hf O O O O O Hf Hf O O O O O O Hf Hf O O Hf O Hf O O Hf Hf O Hf Hf O O Hf O Hf O O Hf O O O O O O Hf O Hf O O Hf O O O Hf O Hf Hf O O Hf Hf O O Mo O O Pr Mo O O O Mo O Mo O O O Pr O Pr Pr O O O O O O O", "tags": "11101100100001111100010011001010101110101001101101000000001100000111111121221212111222211121221111211111122112211222122221212222112211121122211211111111111111111111111111", "positions_angstrom": [[1.914, 3.476, 11.673], [10.265, 4.71, 9.455], [1.75, 0.476, 9.376], [2.556, 7.418, 8.607], [9.908, 0.941, 11.089], [7.462, 1.761, 13.75], [2.048, 0.667, 7.78], [3.734, 3.728, 5.846], [1.869, 9.419, 9.757], [0.396, 8.59, 7.562], [4.088, 7.032, 8.257], [5.14, 9.681, 6.728], [4.251, 5.845, 7.169], [0.518, 1.276, 12.204], [4.57, 7.804, 12.029], [7.768, 3.985, 12.391], [0.083, 7.413, 9.757], [0.942, 5.816, 11.545], [7.866, 5.01, 7.458], [4.957, 4.532, 6.531], [5.914, 10.472, 7.929], [8.273, 0.062, 8.952], [1.022, 4.642, 8.42], [4.654, 8.32, 7.467], [6.704, 1.087, 10.631], [6.718, 9.021, 10.259], [7.579, 8.41, 7.758], [7.849, 2.363, 8.197], [7.917, 3.421, 13.867], [9.134, 9.117, 5.686], [9.334, 3.592, 14.525], [1.551, 3.405, 7.508], [7.122, 4.244, 9.845], [1.189, 8.236, 8.911], [2.459, 0.456, 15.584], [10.229, 6.017, 10.478], [3.625, 5.451, 11.592], [7.139, 3.821, 8.277], [6.232, 5.892, 11.693], [9.204, 5.132, 5.314], [2.204, 4.915, 11.068], [6.347, 9.361, 5.652], [3.873, 10.435, 6.055], [2.283, 4.888, 9.435], [7.224, 10.178, 11.334], [7.524, 7.031, 5.571], [5.316, 7.831, 14.89], [0.197, 0.753, 9.676], [2.306, 0.413, 6.196], [2.604, 1.269, 10.535], [7.704, 5.474, 5.909], [7.001, 9.549, 8.752], [0.225, 5.644, 5.702], [2.143, 3.384, 5.966], [7.676, 8.526, 6.133], [5.615, 3.677, 7.748], [6.231, 4.824, 5.502], [2.024, 1.841, 5.463], [4.9, 6.706, 9.601], [8.972, 2.179, 10.609], [0.423, 7.21, 5.246], [0.58, 5.734, 7.296], [1.295, 9.807, 5.531], [1.266, 4.502, 5.138], [0.193, 8.676, 5.971], [4.826, 6.441, 11.184], [7.494, 5.021, 11.209], [7.908, 1.524, 9.568], [8.746, 6.036, 11.075], [2.924, 1.823, 14.933], [2.82, 1.772, 13.314], [2.001, 1.908, 11.934], [9.274, 6.883, 23.028], [9.259, 2.736, 19.014], [7.524, 9.635, 24.801], [5.777, 8.346, 24.422], [4.223, 0.278, 21.033], [2.279, 4.363, 22.838], [5.662, 8.002, 19.19], [4.028, 1.953, 24.86], [7.117, 1.737, 16.654], [0.694, 0.994, 17.569], [2.334, 0.489, 19.352], [9.28, 3.104, 24.426], [0.526, 0.519, 23.327], [5.782, 4.354, 22.841], [0.53, 1.953, 24.855], [6.938, 6.6, 17.386], [9.267, 0.247, 19.36], [7.498, 5.484, 21.157], [9.275, 8.347, 24.42], [9.295, 9.25, 20.698], [4.021, 9.637, 24.796], [7.526, 7.195, 24.848], [6.694, 3.762, 14.904], [3.976, 8.218, 21.108], [3.954, 5.493, 21.223], [0.606, 8.284, 20.574], [7.526, 5.764, 23.322], [7.657, 1.524, 19.658], [7.509, 0.249, 21.256], [3.931, 2.975, 20.559], [5.832, 9.37, 20.786], [9.038, 5.409, 19.076], [2.292, 9.413, 20.719], [4.023, 7.197, 24.848], [4.026, 4.392, 24.793], [0.446, 1.514, 19.565], [2.187, 10.145, 17.39], [0.522, 9.638, 24.792], [4.024, 5.766, 23.322], [7.505, 6.729, 19.438], [5.614, 5.426, 19.296], [7.53, 1.951, 24.862], [4.027, 0.519, 23.334], [0.528, 4.394, 24.789], [4.021, 6.848, 19.659], [5.78, 9.605, 22.843], [2.277, 6.885, 23.024], [5.78, 3.101, 24.428], [2.279, 1.633, 23.039], [0.905, 4.877, 16.968], [5.776, 6.879, 23.031], [3.746, 5.379, 16.757], [2.274, 9.609, 22.838], [9.278, 4.358, 22.838], [2.279, 3.105, 24.424], [5.779, 1.63, 23.046], [4.39, 1.346, 19.154], [4.173, 0.007, 17.596], [9.277, 1.633, 23.042], [7.528, 0.516, 23.335], [6.042, 2.723, 19.056], [0.528, 5.473, 21.06], [0.566, 0.22, 21.209], [2.275, 8.349, 24.417], [8.976, 8.064, 18.992], [5.722, 4.025, 20.751], [0.525, 5.768, 23.316], [7.531, 4.391, 24.796], [9.27, 9.608, 22.841], [9.296, 4.197, 20.681], [2.165, 4.161, 20.689], [0.527, 7.198, 24.844], [6.484, 9.771, 12.698], [6.276, 1.596, 15.14], [7.571, 2.974, 21.042], [5.874, 10.4, 15.035], [10.162, 2.745, 16.43], [5.048, 8.829, 13.474], [6.158, 0.141, 19.145], [0.746, 8.769, 16.722], [3.631, 9.683, 13.663], [9.928, 9.441, 15.523], [2.575, 5.471, 19.029], [2.558, 4.19, 17.345], [2.121, 3.054, 15.689], [4.541, 2.212, 15.172], [2.639, 8.32, 18.841], [6.176, 8.868, 17.045], [7.508, 8.189, 20.989], [6.002, 4.583, 17.071], [0.439, 6.872, 18.627], [3.852, 2.92, 17.724], [10.068, 8.597, 14.067], [8.848, 10.289, 11.596], [9.962, 0.663, 15.16], [0.486, 2.939, 21.04], [1.618, 3.228, 18.857], [8.315, 9.139, 16.207]]}, "structure_after_r2SCAN": {"cell_angstrom": [10.5, 10.5, 30.0], "elements": "O O Si O Si O O O O O Si Si O O O O O O O Si O O Si O O O O O Si O O O O Si O Si O Si O O Si O O O Si O O O Si O Si Si Si Si Si O O O O O O O O O Si Si Si Si O Si O Si O O O Hf O O O O O O O Hf Hf O O O O O Hf Hf O O O O O O Hf Hf O O Hf O Hf O O Hf Hf O Hf Hf O O Hf O Hf O O Hf O O O O O O Hf O Hf O O Hf O O O Hf O Hf Hf O O Hf Hf O O Mo O O Pr Mo O O O Mo O Mo O O O Pr O Pr Pr O O O O O O O", "tags": "11101100100001111100010011001010101110101001101101000000001100000111111121221212111222211121221111211111122112211222122221212222112211121122211211111111111111111111111111", "positions_angstrom": [[2.121, 3.487, 11.69], [10.238, 4.68, 9.418], [1.765, 0.492, 9.379], [2.556, 7.418, 8.607], [9.937, 1.006, 11.056], [7.501, 1.796, 13.741], [2.048, 0.667, 7.78], [3.734, 3.728, 5.846], [1.82, 9.432, 9.767], [0.396, 8.59, 7.562], [4.088, 7.032, 8.257], [5.14, 9.681, 6.728], [4.251, 5.845, 7.169], [0.512, 1.4, 12.171], [4.71, 7.877, 12.037], [7.888, 4.06, 12.452], [0.113, 7.373, 9.754], [0.825, 5.707, 11.564], [7.866, 5.01, 7.458], [4.957, 4.532, 6.531], [5.914, 10.472, 7.929], [8.275, 0.067, 8.921], [1.022, 4.642, 8.42], [4.654, 8.32, 7.467], [6.74, 1.034, 10.658], [6.774, 8.998, 10.254], [7.579, 8.41, 7.758], [7.849, 2.363, 8.197], [7.823, 3.471, 13.94], [9.134, 9.117, 5.686], [9.078, 3.689, 14.866], [1.551, 3.405, 7.508], [7.116, 4.197, 9.86], [1.189, 8.236, 8.911], [2.475, 0.179, 15.569], [10.177, 5.983, 10.446], [3.519, 5.666, 11.603], [7.139, 3.821, 8.277], [6.162, 5.789, 11.697], [9.204, 5.132, 5.314], [2.182, 4.952, 11.093], [6.347, 9.361, 5.652], [3.873, 10.435, 6.055], [2.254, 4.91, 9.454], [7.332, 10.129, 11.33], [7.524, 7.031, 5.571], [5.244, 7.86, 14.93], [0.228, 0.854, 9.642], [2.306, 0.413, 6.196], [2.633, 1.242, 10.553], [7.704, 5.474, 5.909], [7.001, 9.549, 8.752], [0.225, 5.644, 5.702], [2.143, 3.384, 5.966], [7.676, 8.526, 6.133], [5.615, 3.677, 7.748], [6.231, 4.824, 5.502], [2.024, 1.841, 5.463], [4.911, 6.729, 9.602], [8.954, 2.204, 10.591], [0.423, 7.21, 5.246], [0.58, 5.734, 7.296], [1.295, 9.807, 5.531], [1.266, 4.502, 5.138], [0.193, 8.676, 5.971], [4.826, 6.498, 11.198], [7.476, 4.996, 11.224], [7.902, 1.516, 9.565], [8.672, 6.06, 10.981], [2.908, 1.586, 14.965], [2.752, 1.692, 13.358], [2.042, 1.916, 11.947], [9.362, 6.608, 23.023], [9.341, 2.481, 18.963], [7.612, 9.361, 24.797], [5.865, 8.072, 24.417], [4.298, 0.02, 21.009], [2.366, 4.088, 22.833], [5.728, 7.771, 19.192], [4.116, 1.678, 24.856], [7.091, 1.882, 16.62], [0.684, 0.678, 17.557], [2.405, 0.243, 19.325], [9.368, 2.83, 24.421], [0.614, 0.244, 23.323], [5.87, 4.08, 22.836], [0.618, 1.678, 24.85], [7.008, 6.42, 17.364], [9.362, 0.006, 19.436], [7.587, 5.225, 21.132], [9.363, 8.073, 24.416], [9.385, 8.972, 20.713], [4.109, 9.362, 24.791], [7.613, 6.921, 24.844], [6.432, 3.718, 14.764], [4.056, 7.956, 21.119], [4.052, 5.226, 21.218], [0.707, 8.026, 20.584], [7.614, 5.489, 23.317], [7.738, 1.272, 19.654], [7.566, -0.012, 21.249], [3.995, 2.721, 20.54], [5.918, 9.12, 20.783], [9.122, 5.148, 19.037], [2.382, 9.158, 20.718], [4.111, 6.923, 24.843], [4.114, 4.118, 24.789], [0.528, 1.24, 19.569], [2.233, 9.881, 17.394], [0.609, 9.364, 24.788], [4.112, 5.492, 23.317], [7.598, 6.49, 19.4], [5.699, 5.187, 19.292], [7.618, 1.676, 24.858], [4.114, 0.244, 23.329], [0.616, 4.119, 24.784], [4.106, 6.599, 19.666], [5.868, 9.331, 22.838], [2.364, 6.611, 23.019], [5.868, 2.827, 24.424], [2.367, 1.359, 23.035], [1.002, 4.708, 16.983], [5.864, 6.605, 23.027], [3.839, 5.173, 16.786], [2.361, 9.334, 22.833], [9.366, 4.084, 22.834], [2.367, 2.83, 24.419], [5.867, 1.355, 23.042], [4.464, 1.106, 19.142], [4.235, -0.253, 17.58], [9.364, 1.359, 23.037], [7.615, 0.242, 23.33], [6.11, 2.484, 19.081], [0.607, 5.214, 21.039], [0.686, -0.042, 21.212], [2.363, 8.075, 24.412], [9.087, 7.808, 19.016], [5.806, 3.782, 20.743], [0.613, 5.494, 23.311], [7.618, 4.117, 24.792], [9.358, 9.334, 22.837], [9.379, 3.951, 20.664], [2.24, 3.892, 20.688], [0.614, 6.923, 24.839], [6.733, 9.652, 12.735], [6.305, 1.531, 15.111], [7.676, 2.713, 21.032], [6.126, 10.279, 15.059], [10.214, 2.651, 16.544], [5.207, 8.873, 13.504], [6.233, -0.095, 19.122], [0.714, 8.562, 16.827], [3.909, 9.914, 13.544], [9.815, 9.53, 15.9], [2.659, 5.212, 19.046], [2.641, 3.98, 17.369], [2.12, 2.793, 15.771], [4.524, 1.942, 15.151], [2.722, 8.052, 18.828], [6.173, 8.712, 17.079], [7.58, 7.927, 20.98], [6.055, 4.36, 17.067], [0.543, 6.635, 18.627], [3.936, 2.704, 17.723], [9.481, 8.507, 14.593], [8.955, 10.281, 11.524], [9.958, 0.649, 15.191], [0.558, 2.673, 21.028], [1.675, 2.978, 18.824], [8.319, 9.574, 16.86]]}, "notes_on_the_results": {"known_limit": "Where our DFT code holds a lanthanide's 4f shell in the core, it uses pslibrary's PAW files with an added f projector. That projector was set by agreement with VASP, so a repeat in VASP isn't wholly independent. "}, "run_times": ["melt and quench of 2 cells with the learned potential PET-MAD, 64 runs (170 atoms): 4,188 to 8,327 s each on 4 vCPUs (AMD EPYC).", "r²SCAN relaxation in our DFT code, 128 runs (170 atoms): 178 to 1,289 s each on 16 vCPUs (AMD EPYC, Intel Xeon).", "HSE06 single point in our DFT code, 4 runs (170 atoms): 519 to 1,327 s each on 16 vCPUs (AMD EPYC, Intel Xeon)."]}